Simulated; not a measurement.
{"formula": "Sr2ZnBiAs", "space_group": "P2_1/m", "property": "electric field gradients and quadrupole couplings", "method": {"name": "r²SCAN+rVV10", "program": "dft", "known_error": "In our tests on 74 crystals, 83 quadrupole couplings of various elements lay typically 10% from the measured ones, and within 25% four times in five, though small ones can be far off."}, "notes": ["The gradients are for atoms at rest. Vzz is the tensor's principal value of largest size. A coupling is the size of eQVzz/h, for the isotope's tabulated quadrupole moment Q (Stone, IAEA, INDC(NDS)-0833, 2021, and for Bi arXiv:2503.19488). A site's number counts its element's sites in the structure's order. The gradients are calculated with harder PAW data than usual, which can change the gradients at elements other than Bi by about a tenth.", "Spin–orbit coupling is left out, which can move the gradients at and beside Bi. In our tests it moved some heavy elements' by next to nothing, and Bi's in Bi₂Se₃ by over half.", "The remaining notes are on the crystal's structure and ground state.", "Without spin–orbit coupling, the gap in r²SCAN+rVV10 of a compound of Pb, Bi or Po can be far wider than the real one, as it is in PbTe and Bi₂Te₃.", "With spin–orbit coupling a gap in r²SCAN+rVV10 is usually too narrow, so it needn't be nearer the real one than the gap without."], "caution": "Some of these results are doubtful; see the notes after them.", "values": {"sites": {"Sr1": {"Vzz_1e21_V_per_m2": 7.26, "asymmetry": 0.12, "isotope": "87Sr", "quadrupole_coupling_size_MHz": 53.5, "highest_NQR_line_MHz": 8.91}, "Sr2": {"Vzz_1e21_V_per_m2": 3.18, "asymmetry": 0.17, "isotope": "87Sr", "quadrupole_coupling_size_MHz": 23.5, "highest_NQR_line_MHz": 3.9}, "Zn": {"Vzz_1e21_V_per_m2": 11.2, "asymmetry": 0.61, "isotope": "67Zn", "quadrupole_coupling_size_MHz": 33.0, "highest_NQR_line_MHz": 9.31}, "Bi": {"Vzz_1e21_V_per_m2": -17.3, "asymmetry": 1.0, "isotope": "209Bi", "quadrupole_coupling_size_MHz": 177, "highest_NQR_line_MHz": 26.9}, "As": {"Vzz_1e21_V_per_m2": 9.27, "asymmetry": 0.91, "isotope": "75As", "quadrupole_coupling_size_MHz": 69.7, "highest_NQR_line_MHz": 39.3}}}, "structure": {"cell": {"a": 7.661, "b": 4.526, "c": 9.464, "beta": 106.24}, "sites": [["Sr", "2e", 0.1942, 0.25, 0.3977], ["Sr", "2e", 0.231, 0.25, 0.9727], ["Zn", "2e", 0.5136, 0.25, 0.7357], ["Bi", "2e", 0.6953, 0.25, 0.302], ["As", "2e", 0.8309, 0.25, 0.823]], "relaxed_in": "r²SCAN+rVV10", "starting_structure": "a calculated one from the Alexandria database"}, "ground_state": {"method": "r²SCAN+rVV10", "program": "dft", "energy_above_hull_meV_per_atom": 29, "magnetic_order": "none"}, "notes_on_the_results": {"notes": ["By Löwdin's projections, Bi's p orbital along the axis of Vzz holds 1.43 electrons, and the two across it 1.36 each on average. These counts move charge from anions to cations, so they compare only between sites with like neighbours, and to about 0.03 electron. In our tests an imbalance of under 0.2 electron followed the gradient poorly.", "Where the asymmetry is near 1, Vzz's sign and axis say little."]}, "run_times": {"this_property": ["r²SCAN+rVV10 single point with electric field gradients (10 atoms, 120 k-points, 800 eV cutoff): 57 s on 4 vCPUs (AMD EPYC).", "r²SCAN+rVV10 single point (10 atoms, 120 k-points): 42 s on 4 vCPUs (AMD EPYC).", "Together these used 6.6 vCPU-minutes."]}}